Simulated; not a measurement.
{"material": "amorphous Si₆₆Zr₁₉La₁₅ oxynitride with 35% N", "nominal_atomic_percent": {"La": 5.69, "N": 21.73, "O": 40.36, "Si": 25.02, "Zr": 7.2}, "how_its_cells_were_made": "The learned potential PET-MAD-S 1.6 cooled 6 melts of about 100 atoms (starting temperature 3500 to 4100 K) at 77 to 91 K/ps, with its pressure corrected to DFT's, to 45% of their starting temperature, and then to 300 K in a few ps. VASP, in r²SCAN+rVV10 without spin, then relaxed each glass's atoms and volume at 0 K. Springs kept the hot anions from pairing. So fast a quench leaves more disorder than a real glass has, and the composition may really crystallise or unmix.", "cell": "Number 1 of 6. One cell's values scatter about the glass's.", "atoms_in_the_cell": {"La": 6, "N": 22, "O": 40, "Si": 25, "Zr": 7}, "structure": {"method": "A learned potential's quench, last relaxed in r²SCAN+rVV10 by our DFT code.", "cubic_cell_side_angstrom": 10.982, "positions_angstrom": {"La": [[4.23, 1.58, 1.82], [10.35, 2.33, 4.34], [6.37, 10.98, 9.29], [0.96, 7.49, 8.3], [6.99, 10.0, 4.8], [7.13, 6.26, 3.56]], "N": [[7.11, 8.6, 2.62], [3.34, 0.79, 6.76], [0.73, 7.15, 4.33], [5.05, 10.47, 2.94], [6.77, 7.16, 0.0], [9.04, 0.3, 6.73], [7.48, 9.11, 7.46], [2.6, 9.01, 3.25], [0.04, 10.46, 0.06], [1.17, 6.41, 10.75], [3.35, 7.09, 5.2], [7.98, 1.45, 3.35], [3.48, 4.25, 3.75], [2.5, 9.02, 7.17], [2.66, 0.56, 3.95], [0.21, 4.49, 3.98], [9.8, 7.95, 10.76], [2.57, 10.41, 0.92], [5.0, 7.43, 7.06], [1.89, 0.33, 8.98], [6.3, 0.71, 6.6], [10.42, 9.6, 8.36]], "O": [[1.91, 8.85, 9.99], [1.76, 2.7, 5.34], [0.73, 8.28, 1.61], [8.42, 9.97, 10.03], [9.83, 8.61, 6.05], [10.27, 4.26, 9.03], [4.64, 2.73, 5.75], [2.8, 4.47, 1.09], [10.36, 6.1, 1.86], [7.83, 2.68, 5.67], [5.07, 5.58, 1.85], [6.47, 1.6, 0.92], [4.4, 10.21, 8.71], [7.85, 2.14, 8.38], [10.2, 2.77, 6.82], [4.44, 9.57, 5.28], [5.52, 5.23, 5.26], [8.8, 0.07, 1.23], [0.79, 0.52, 6.01], [6.2, 9.89, 0.49], [9.39, 6.95, 4.04], [1.19, 2.67, 8.11], [0.67, 5.14, 6.98], [3.63, 6.61, 10.82], [2.62, 4.43, 9.45], [4.69, 8.05, 1.42], [4.91, 2.17, 8.36], [5.93, 3.23, 3.62], [7.08, 7.48, 5.49], [9.01, 2.38, 0.85], [2.67, 6.53, 2.58], [10.45, 9.57, 3.68], [0.11, 1.22, 1.96], [8.33, 4.19, 3.67], [3.39, 1.96, 10.85], [8.04, 4.87, 10.21], [5.51, 5.31, 10.14], [10.24, 1.54, 9.93], [3.41, 4.94, 6.7], [7.2, 6.44, 8.2]], "Si": [[9.09, 9.61, 7.22], [5.68, 9.29, 1.92], [10.95, 7.11, 0.7], [5.23, 6.48, 0.39], [7.8, 1.49, 6.84], [4.88, 1.56, 6.84], [10.15, 0.95, 0.57], [1.68, 10.45, 10.44], [3.01, 10.48, 7.93], [2.23, 1.12, 5.49], [3.79, 8.42, 6.29], [2.47, 5.36, 10.72], [3.68, 10.17, 3.88], [4.83, 3.84, 4.65], [6.76, 7.63, 7.11], [6.96, 5.95, 9.75], [9.98, 9.49, 10.0], [7.48, 2.88, 4.06], [4.39, 6.08, 6.17], [3.54, 5.15, 2.36], [7.88, 1.38, 1.67], [10.36, 8.23, 4.57], [10.67, 5.97, 3.47], [2.34, 7.51, 3.9], [0.1, 3.82, 7.71]], "Zr": [[0.96, 10.32, 2.36], [3.03, 2.47, 9.07], [10.94, 0.89, 7.82], [8.84, 3.16, 9.82], [2.66, 8.23, 0.89], [7.95, 8.72, 0.69], [1.81, 4.65, 5.26]]}}, "density": {"method": "The volume that VASP's r²SCAN+rVV10 gave after the learned potential's quench.", "known_error": "It was 4% from the measured density (root mean square) in 45 oxide glasses and dense films.", "g_per_cm3": 3.91}, "thermal_conductivity": {"method": "Calculated by the harmonic theory of Allen and Feldman, in r²SCAN+rVV10 without spin, by our plane-wave PAW DFT code. That relaxed the cell's atoms again at its volume, to 0.003 eV/Å, and found its force constants by perturbation theory, at 500 eV and Γ. They were interpolated to 4×4×4 wavevectors, with the long-ranged forces of the Born charges. A mode's diffusivity sums its couplings to the others by the heat flux, and we gave that sum's delta function a Gaussian's standard deviation of 1.4 meV, which is four spacings of the lower half of the modes. The modes have Bose–Einstein statistics, and the structure is frozen at every temperature. Anharmonicity, the long free paths of sound waves, any electrons' heat and a film's interfaces are left out.", "known_error": "It usually reads low, and it failed its check on films. For about 55 bulk oxide glasses at room temperature, it gave a median 0.8 of the measured value, and 0.65 to 1.1 for eight in ten. About a quarter of those were measured as diffusivities, which we multiplied by our own heat capacities. For 19 oxide and nitride films the median was 0.8 too, but that range was 0.5 to 1.6, and it predicted the changes between one laboratory's films no better than assuming none. In–Zn and In–Ga–Zn oxides read 0.45 to 0.75, and no oxide of Hf or Zr could be checked. Other temperatures are nearly unchecked, and the cold values can be much lower still, as Si₃N₄'s was at 100 K.", "at_300_k_w_per_m_k": 0.722, "along_x_y_and_z_at_300_k_w_per_m_k": [0.759, 0.654, 0.753], "by_temperature_w_per_m_k": {"100 K": 0.342, "150 K": 0.481, "200 K": 0.584, "250 K": 0.662, "300 K": 0.722, "400 K": 0.804, "500 K": 0.855, "600 K": 0.888}}, "dielectric_response": {"method": "Perturbation theory in r²SCAN+rVV10 by our DFT code, on a shifted 2×2×2 mesh, with the ions' part from the harmonic modes at Γ. One soft mode can dominate that part in a cell.", "known_error": "These weren't themselves checked against measurements. In 356 oxide cells both constants were a median 2% above those of a method in VASP, whose static constant erred by about 25% against measured oxides. That one was 1.6 to 1.8 times too high for five of nine films with much La or Zr, and only 0.4 to 0.6 of the four highest measured constants, those of Nb₂O₅, SrTa₂O₆, LaLuO₃ and a bismuth borate.", "electronic_dielectric_constant": 3.67, "static_dielectric_constant": 12.4, "mean_born_charges_e": {"La": 4.13, "N": -2.44, "O": -2.09, "Si": 3.24, "Zr": 4.52}}, "run_times": ["r²SCAN+rVV10 relaxation, perturbation theory with a field and Allen–Feldman sums in our DFT code (100 atoms): 462 s on 16 vCPUs (AMD EPYC)."]}